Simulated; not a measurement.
{"formula": "Ho5CoSb2", "space_group": "Pnma", "property": "magnetic moments under pressure", "method": {"name": "r²SCAN+rVV10, from cells of slightly less and more volume with the shape and atoms relaxed, at 0 K", "program": "our DFT code", "known_error": "In our tests of r²SCAN on three strongly magnetic metals, the net moment's fall with pressure was within 12% of the measured one in two of them, but three times too small in YFe₂, and in 29 crystals whose d ln m/d ln V was 1 or more, another meta-GGA found no magnetic order in half, and typically differed by a factor of two in the rest; none of those tests used our PAW files with 4f in the core."}, "notes": ["The values leave out spin–orbit coupling.", "The remaining notes are on the crystal's structure and ground state.", "Ho is calculated as trivalent, with its 4f electrons held in the core, so their moment and levels are left out. Its PAW file is pslibrary's, regenerated with an added f projector that was set by agreement with VASP.", "r²SCAN+rVV10 can give a metal moments that are too large, or that the real one lacks, and can choose the wrong order."], "caution": "The crystal's structure or ground state is in some doubt; see the notes after the results.", "structure": {"cell": {"a": 12.01, "b": 8.67, "c": 7.78}, "sites": [["Ho", "4c", 0.002, 0.25, 0.0484], ["Ho", "4c", 0.1935, 0.25, 0.6244], ["Ho", "4c", 0.2965, 0.25, 0.1555], ["Ho", "8d", 0.065, 0.5358, 0.3224], ["Co", "4c", 0.01, 0.25, 0.4345], ["Sb", "8d", 0.1726, 0.0078, 0.9306]], "relaxed_in": "r²SCAN+rVV10", "starting_structure": "a calculated one from the Materials Project"}, "values": {"log_moment_slope_with_log_volume": 5.61, "hydrostatic_bulk_modulus_GPa": 66.8}, "ground_state": {"method": "r²SCAN+rVV10", "program": "our DFT code", "energy_above_hull_meV_per_atom": 0, "magnetic_order_without_4f_moments": "ferromagnetic", "kind_of_order_is_decided_in_this_method": false}, "notes_on_the_results": {"notes": ["With 2% less and more volume (steps of 0.02 in ln V), and the shape and atoms relaxed, in the same magnetic order, the pressure changes by +1.39 and −1.28 GPa, which is a bulk modulus of 66.8 GPa. Each 1% of volume changes a by 0.36%, b by 0.22% and c by 0.42%.", "The integral of the spin density's size, which is 0.20 μB per atom, changes by −12.33% when squeezed and by +10.13% when stretched, so d ln m/d ln V is 5.61. The net moment changes by −0.029 and +0.027 μB per formula unit.", "The remaining notes are on the crystal's structure and ground state.", "The magnetic order is undecided, since the lowest states are too close to rank with confidence."]}, "run_times": {"this_property": ["Our DFT code, r²SCAN+rVV10 relaxation in a fixed cell, 6 runs (32 atoms, 120 k-points, spin-polarised): from 3.5 min (3 steps) to 13 min (5 steps) on 16 vCPUs, summing to 46 min."]}}